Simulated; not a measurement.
{"formula": "BaSrPdAl", "space_group": "R3m", "property": "relaxed structure and formation energy", "method": {"name": "r²SCAN+rVV10", "program": "dft", "known_error": "On layered crystals in our tests, it missed measured formation enthalpies by 0.08 eV per atom and volumes by 1.9% on average. Its competing phases and elements may have used any of our builds. Put on one zero, their energies agreed within 0.13 meV per atom in nine of ten, but about one magnetic run in fifty ended in another state."}, "notes": ["A learned potential took the relaxation's first steps, and DFT finished it. No distortion of lower symmetry was looked for, except any that an order of spins or orbitals brings, so the crystal may be unstable against one.", "The hull is built from a list of measured and predicted phases of these elements, in the same method. Most of those were relaxed by a learned potential and then loosely by DFT, which in a few left the potential's cell as it was.", "In our tests the cohesive energies of 22 transition metals missed by 0.4 eV per atom on average, and a compound carries its elements' errors in proportion.", "The states at the Fermi level are averaged over about 0.1 eV.", "Our list of phases has no other structure of this formula, so none was compared."], "caution": "Some of these results are doubtful; see the notes after them.", "values": {"formation_energy_eV_per_atom": -0.446, "energy_above_hull_meV_per_atom": 52, "cohesive_energy_eV_per_atom": 3.54, "band_gap_eV": 0.0, "states_at_fermi_level_per_eV_per_atom": 0.67, "unenhanced_sommerfeld_coefficient_mJ_per_K2_per_mol_of_atoms": 1.57, "density_g_per_cm3": 4.14, "volume_Å3_per_atom": 35.97, "magnetic_order": "ferromagnetic", "kind_of_order_is_decided_in_this_method": false, "net_moment_μB_per_formula_unit": 0.59, "dimensions_of_bonding": 2, "is_polar": true, "nearest_neighbours_Å": {"Pd–Al": 2.55, "Sr–Pd": 3.32, "Ba–Al": 3.45}, "neighbours": {"Ba": "3 Al at 3.45 Å, 3 Pd at 3.46 Å and 6 Ba at 4.41 Å", "Sr": "3 Pd at 3.32 Å and 3 Al at 3.33 Å", "Pd": "3 Al at 2.55 Å, 3 Sr at 3.32 Å and 3 Ba at 3.46 Å", "Al": "3 Pd at 2.55 Å, 3 Sr at 3.33 Å and 3 Ba at 3.45 Å"}, "lowest_mixture_of_other_formulas": [{"formula": "Sr2Pd2Al", "space_group": "Fdd2", "share_of_atoms": 0.417, "formation_energy_eV_per_atom": -0.669}, {"formula": "Ba13Sr2", "space_group": "P-1", "share_of_atoms": 0.25, "formation_energy_eV_per_atom": -0.021, "structure_is_from": "Alexandria"}, {"formula": "SrPdAl2", "space_group": "Cmcm", "share_of_atoms": 0.2, "formation_energy_eV_per_atom": -0.651, "structure_is_by_analogy": true}, {"formula": "BaPdAl2", "space_group": "Cmcm", "share_of_atoms": 0.133, "formation_energy_eV_per_atom": -0.63, "structure_is_by_analogy": true}], "energy_above_that_mixture_meV_per_atom": 52}, "structure": {"cell": {"a": 4.41, "c": 25.624}, "sites": [["Ba", "3a", 0, 0, 0], ["Sr", "3a", 0, 0, 0.1744], ["Pd", "3a", 0, 0, 0.7581], ["Al", "3a", 0, 0, 0.4239]], "relaxed_in": "r²SCAN+rVV10", "before_relaxation": {"source": "a calculated one from the Alexandria database", "space_group": "R3m", "cell": {"a": 4.494, "c": 25.199}, "sites": [["Ba", "3a", 0, 0, 0], ["Sr", "3a", 0, 0, 0.1729], ["Pd", "3a", 0, 0, 0.7579], ["Al", "3a", 0, 0, 0.4236]]}}, "notes_on_the_results": {"notes": ["The strongest bonds, judged by their lengths, form layers, and the shortest contact between those is Ba–Sr at 4.80 Å.", "The formation energy is relative to bcc Ba, fcc Sr (ferromagnetic in r²SCAN+rVV10, unlike the real metal; the moments lower that metal by about 8 meV per Sr atom), fcc Pd (ferromagnetic in r²SCAN+rVV10, unlike the real metal; the moments lower that metal by about 10 meV per Pd atom) and fcc Al.", "The magnetic order is undecided, since no order with opposed spins was tried. DFT often gives a metal weak moments that the real one lacks, so this one's may not be real."]}, "run_times": {"relaxation_and_ground_state": ["The learned potential PET-MAD, first guess at the structure, which DFT may not use (4 atoms): 15 s on 4 vCPUs (AMD EPYC).", "r²SCAN+rVV10 single point, 4 runs (4 atoms): from 7 s (256 k-points, light settings) to 17 s (256 k-points, spin-polarised, light settings) on 4 vCPUs (AMD EPYC), summing to 48 s.", "r²SCAN+rVV10 relaxation, 3 runs (4 atoms): from 22 s (1,728 k-points, 6 steps) to 42 s (1,728 k-points, spin-polarised, 5 steps) on 16 vCPUs (AMD EPYC), summing to 87 s.", "r²SCAN+rVV10 single point with band energies (4 atoms, 1,728 k-points, bands at 180 k-points, spin-polarised): 42 s on 16 vCPUs (AMD EPYC).", "Together these used 39 vCPU-minutes."]}}